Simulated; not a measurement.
{"film": "amorphous InGaZnO₄", "defect": "an oxygen vacancy", "method": "Plane-wave PAW DFT in VASP 6.6.1, with the potentials In_d, Ga_d_GW, Zn, O and H, at 450 eV, in a periodic amorphous cell of about 72 metal atoms, made self-consistent at the one k-point (¼, ¼, ¼). Each run begins with a rough one in PBEsol, which in a charged cell gives a BRMIX warning, as it starts from neutral atoms. Every run is a single point at a structure that r²SCAN relaxed in our DFT code, in a cell that a learned potential had quenched. A defect's structure is a minimum from a search about one site. It needn't be the lowest there, nor its charge the stable one. The cell has one defect for about 100 O, and a uniform background cancels any charge. Its O are matched to the perfect film's by the least movement, which also names any vacant site, and a distance from the defect is from the nearest of that site and its H. The O K edge is the absorption of X-rays by one O's 1s electron, in the dipole approximation, as the mean of three polarisations. The cell is made self-consistent, without spin, with a whole 1s electron or half of one taken from that O and from the cell, in the meta-GGA r²SCAN or LAK. With that density held, the empty levels are found at four special k-points. A line's energy is its level, plus the cost in total energy of the whole hole in the same functional, plus one constant for each method, which puts crystalline ZnO's highest peak at 537.6 eV, the median of seven published spectra, which span 1.1 eV. Lines are Gaussians, 1 eV wide at half height, and there are no vibrations or excitations of a second electron. Everything is for 528 to 548 eV. The edge is where the cross-section first reaches 0.25 Mb, the mean energy is weighted by it, and a peak is a maximum that stands out by 3% of the highest. An initial-state shift is the depth of r²SCAN's 1s level with no hole, less the mean in the perfect cell. For that, the levels of the half of the atoms that lie furthest from the defect are aligned with the perfect cell's. The O is the hydroxyl's, or at a vacancy the one within 4 Å whose level the vacancy changes most, up or down. It's compared with the O at the same site of the perfect film. A film's spectrum would be the mean over all its O. In, Ga and Zn count as bonded to O within 2.65, 2.35 and 2.5 Å, and to H within 2.45, 2.2 and 2.25, and H to O within 1.3.", "film's_making": "The film is modelled by 8 cubic, periodic and stoichiometric cells of 168 atoms, with no surface and no hydrogen of their own. A learned potential cooled each from a melt, at 10 K/ps from 1,900 to 700 K, at no pressure. r²SCAN relaxed the cells to zero pressure, though a cube keeps a shear stress of about 1 GPa, and aged them: it put a vacancy (neutral, and +2) or a proton at each O, or a hydride beside each metal atom, relaxed, undid that and relaxed again, and kept any form that was over 0.04 eV lower with no O–O or metal–metal bond. A wider search can still find lower ones. A sputtered or ALD film isn't made so, and its structure may differ.", "known_errors": "At three sites in r²SCAN with a whole hole, a 3×3×3 mesh in place of the four k-points changed the cross-section by 1% on average, and moved the edge and peaks by at most 0.1 eV, though a faint peak can come or go. No larger cell was tried, and no second code has repeated a spectrum.", "lab_check": "Six measured peaks of crystalline β-Ga₂O₃, In₂O₃ and Mg(OH)₂ were compared with our nearest ones. On the scale that we had fixed beforehand, from the highest peaks of ZnO and MgO, r²SCAN's with a whole hole were 1.0 eV off on average, or 30% of the peaks' spacing, which misses our bar of 15%. That matched different peaks of MgO, so after seeing the spectra we set the scale here on ZnO alone. On it the miss is 0.5 eV (15%) with a whole hole in either functional, which is no fresh test. Half a hole does as well on the oxides, but gives no separate first peak in the hydroxide. The heights weren't checked, and we found no measured spectrum of a film like these or of a defect.", "series": "O K edges: oxygen vacancies in amorphous InGaZnO₄", "cell": {"name": "cell 8, site 160", "atoms_with_no_defect": "In24 Ga24 Zn24 O96", "side_Å": 12.92, "film's_density_g/cm³": 5.84}, "charge": "0", "metals_about_the_vacant_site_in_the_perfect_film": "InZn3", "atoms_within_4_Å_of_the_defect_or_described_below,_by_their_numbers_in_this_cell,_xyz_in_Å": "the vacant site: 0.00 0.00 0.00; Zn 50: -1.51 0.03 0.56; Zn 58: 0.03 0.29 -1.73; In 9: 0.55 -1.68 0.79; Zn 53: 0.58 2.47 -0.05; O 103: -0.79 2.10 -1.29; O 164: 1.97 -0.02 -2.11; O 82: 2.70 -1.06 0.51; O 77: -1.86 -2.16 0.71; O 92: -1.72 1.02 2.27; O 105: 1.61 1.96 1.66; O 107: 0.41 -1.07 2.97; O 141: 1.26 -2.72 -1.13; O 159: -3.22 0.48 -0.10; Ga 42: 2.65 -1.52 -1.29; O 135: -1.03 0.09 -3.39; Ga 47: -0.75 0.21 3.59; Zn 60: -2.55 -2.49 -1.06; O 149: 2.26 2.82 -1.09; O 130: -1.35 -2.48 -2.57; Zn 54: 2.13 0.75 3.17", "about_this_form": ["In r²SCAN this form's highest filled level lies 0.3 to 0.7 eV under the conduction edge. "], "O": "atom 103", "is": "the most changed O within 4 Å", "neighbours_(and_how_many_O_each_metal_has)": "Zn at 1.89 Å (4 O), Zn at 2.03 Å (4 O), Zn at 2.04 Å (3 O), In at 2.45 Å (6 O)", "from_the_defect_Å": 2.59, "in_the_perfect_film": "Zn at 1.93 Å (5 O), Zn at 1.96 Å (4 O), Zn at 2.13 Å (4 O), In at 2.36 Å (6 O)", "moved_from_there_Å": 0.12, "initial-state_shift_in_r²SCAN_eV": 0.05, "of_which_the_change_from_the_perfect_film_eV": 0.55, "absorption_in_the_perfect_film": {"cross-section_in_Mb_at_every_0.5_eV_from_528_eV": {"r²SCAN, whole hole": "0.00 0.00 0.00 0.00 0.01 0.04 0.10 0.21 0.40 0.69 1.01 1.20 1.05 0.76 0.68 0.66 0.57 0.54 0.59 0.65 0.65 0.60 0.55 0.52 0.50 0.51 0.53 0.53 0.49 0.46 0.43 0.41 0.41 0.41 0.39 0.38 0.37 0.37 0.38 0.37 0.41", "r²SCAN, half a hole": "0.00 0.00 0.00 0.02 0.04 0.09 0.16 0.26 0.41 0.63 0.98 1.22 1.08 0.94 0.92 0.80 0.67 0.68 0.75 0.81 0.77 0.69 0.65 0.60 0.61 0.64 0.67 0.64 0.61 0.56 0.50 0.48 0.49 0.49 0.48 0.44 0.43 0.45 0.42 0.45 0.49", "LAK, whole hole": "0.00 0.00 0.00 0.00 0.02 0.05 0.13 0.26 0.47 0.78 1.07 1.16 0.91 0.67 0.66 0.65 0.56 0.54 0.58 0.63 0.61 0.56 0.51 0.48 0.47 0.49 0.51 0.50 0.46 0.44 0.42 0.41 0.42 0.41 0.38 0.37 0.36 0.37 0.37 0.37 0.42"}, "peaks_in_eV_(and_Mb)": {"r²SCAN, whole hole": "533.5 (1.21), 537.8 (0.66)", "r²SCAN, half a hole": "533.5 (1.22), 537.6 (0.81), 541.0 (0.67)", "LAK, whole hole": "533.4 (1.17), 537.6 (0.63), 541.0 (0.51)"}, "edge_eV": {"r²SCAN, whole hole": 531.61, "r²SCAN, half a hole": 531.46, "LAK, whole hole": 531.48}, "mean_energy_eV": {"r²SCAN, whole hole": 538.48, "r²SCAN, half a hole": 538.63, "LAK, whole hole": 538.42}}, "absorption_with_the_defect": {"cross-section_in_Mb_at_every_0.5_eV_from_528_eV": {"r²SCAN, whole hole": "0.00 0.00 0.00 0.00 0.01 0.04 0.13 0.29 0.52 0.81 1.00 1.00 0.91 0.77 0.63 0.61 0.66 0.70 0.74 0.74 0.67 0.56 0.47 0.43 0.42 0.41 0.40 0.41 0.43 0.43 0.43 0.40 0.36 0.36 0.39 0.40 0.42 0.42 0.41 0.41 0.40", "r²SCAN, half a hole": "0.00 0.00 0.00 0.01 0.05 0.10 0.20 0.39 0.63 0.83 0.97 1.06 1.02 0.87 0.78 0.76 0.79 0.86 0.93 0.93 0.83 0.68 0.57 0.52 0.50 0.50 0.50 0.51 0.51 0.52 0.50 0.44 0.41 0.42 0.45 0.47 0.48 0.48 0.47 0.45 0.47", "LAK, whole hole": "0.00 0.00 0.00 0.00 0.02 0.06 0.17 0.33 0.58 0.88 1.00 0.95 0.85 0.69 0.59 0.61 0.66 0.70 0.72 0.71 0.62 0.52 0.44 0.41 0.39 0.38 0.38 0.40 0.41 0.40 0.40 0.38 0.35 0.37 0.39 0.40 0.41 0.41 0.41 0.40 0.41"}, "peaks_in_eV_(and_Mb)": {"r²SCAN, whole hole": "533.2 (1.02), 537.2 (0.75)", "r²SCAN, half a hole": "533.6 (1.06), 537.2 (0.94)", "LAK, whole hole": "533.0 (1.00), 537.1 (0.72)"}, "edge_eV": {"r²SCAN, whole hole": 531.4, "r²SCAN, half a hole": 531.16, "LAK, whole hole": 531.29}, "mean_energy_eV": {"r²SCAN, whole hole": 538.39, "r²SCAN, half a hole": 538.4, "LAK, whole hole": 538.32}}, "change_from_the_perfect_film_eV": {"edge": {"r²SCAN, whole hole": -0.22, "r²SCAN, half a hole": -0.3, "LAK, whole hole": -0.19}, "mean energy": {"r²SCAN, whole hole": -0.09, "r²SCAN, half a hole": -0.23, "LAK, whole hole": -0.09}}, "run_times": ["r²SCAN ground state, with core levels and field gradients, in VASP, 2 runs (167 to 168 atoms): 492 to 593 s each on 16 vCPUs (AMD EPYC, Intel Xeon).", "r²SCAN single point with a core hole, and its absorption at that density, in VASP, 2 runs (167 to 168 atoms): 2,135 to 2,336 s each on 16 vCPUs (AMD EPYC).", "r²SCAN single point with half a core hole, and its absorption at that density, in VASP, 2 runs (167 to 168 atoms): 2,005 to 2,395 s each on 16 vCPUs (AMD EPYC).", "LAK single point with a core hole, and its absorption at that density, in VASP, 2 runs (167 to 168 atoms): 1,471 to 2,071 s each on 16 vCPUs (AMD EPYC, Intel Xeon).", "LAK ground state, with core levels and field gradients, in VASP, 2 runs (167 to 168 atoms): 614 to 1,145 s each on 16 vCPUs (AMD EPYC, Intel Xeon)."]}